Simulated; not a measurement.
{"title": "SiH₃Cl(g) → SiH₂Cl* + H*, at two top atoms that face each other across a trough (bare Si and bare Si) on otherwise H-covered Si(110)", "sort": "dissociative adsorption", "process": "epitaxy on Si from the vapour, or its doping, pretreatment or contamination", "equation": "SiH₃Cl(g) → SiH₂Cl* + H*", "surface": "H-covered Si(110): unreconstructed. Each dangling bond bears H, except at the reacting site. The site is two top atoms that face each other across a trough (Si and Si), which are bare. What it costs to uncover a site isn't counted. In the equation, * marks a group on the surface.", "molecules": ["chlorosilane"], "series": [{"series": "dissociative adsorption, as the site changes (reaction: SiH₃Cl(g) → SiH₂Cl* + H*; crystal: Si; face: (110); cover of the other sites: H)", "what_changes": "the site", "here": "at two top atoms that face each other across a trough (bare Si and bare Si)"}, {"series": "dissociative adsorption, as the reaction changes (crystal: Si; face: (110); cover of the other sites: H; at two top atoms that face each other across a trough (bare Si and bare Si))", "what_changes": "the reaction", "here": "SiH₃Cl(g) → SiH₂Cl* + H*"}], "method": {"slab": "The slab has 5 atomic layers, and was built at the bulk's r²SCAN+rVV10 lattice constants. Its lowest layer is held, as is the underside's ending of H. The top's reconstruction and cover were chosen, and weren't tested against others. For this record DFT relaxed all but the 24 held atoms of the slab's 82 (Si₆₀H₂₂), in a periodic cell of 11.53 by 10.87 Å at 90° (1.25 nm²) that is 27.5 Å high.", "dft": "Plane-wave PAW DFT in our DFT code, with a cutoff of 510 eV (around which the plane waves fade out), a 2×2 mesh of k-points shifted from Γ by 0.5 and 0.5 of a step, Gaussian smearing of 0.02 eV and a dipole correction. Each gas is one molecule in a box, at the same cutoff. Structures were converged on r²SCAN+rVV10's own forces, to 0.03 eV/Å unless a doubt says otherwise, by our optimiser, in which a learned potential only chooses the next point. Each energy is then a single point with a search for lower electronic states, magnetic ones included. The values in HSE06-D3(BJ), rev-vdW-DF2 and RPBE are such single points on r²SCAN+rVV10's structures, and not those methods' own minima or saddles. RPBE has no dispersion term, so can put a state that dispersion binds, as it does a large adsorbed molecule, far too high.", "search": "Paths were searched with the potential PET-MAD (PET-MAD-S 1.6, learned from r²SCAN without spin), with D3(BJ) added. From 2 choices of reacting atoms it relaxed 115 poses with the bonds half made, tried to climb from 10 of them to saddles, and drove the bonds from 10 other starts, and found 11 paths, repeats included. 3 of the lowest paths were then tried in DFT. The record gives one that runs downhill from the gas if there is one, and otherwise the lowest, preferring those without side reactions. Each saddle has a negative curvature in DFT, and was followed down on both sides. A lower path, or another reaction altogether, may exist. Any barrier between the gas and the path's start wasn't searched for in DFT.", "zero_point_terms": "They are harmonic, from the vibrations of 17 atoms at and around the reacting bonds, with all the others held. Each is for r²SCAN+rVV10's own states, and needn't suit a method whose value is between others."}, "known_errors": ["This sort of step missed our check against measurements. Against 3 measured activation energies of hydrides' and HCl's sticking on Si(001) and Ge(001), with zero-point terms added and the lowest of our mechanisms for each, r²SCAN+rVV10 was off by 0.33 eV on average (98% of their mean size), and too low in each. On the same structures the error was 0.26 eV (77%) in HSE06-D3(BJ), 0.21 eV (62%) in rev-vdW-DF2, 0.19 eV (57%) in RPBE. An apparent activation energy of sticking is only a rough measure of the saddle's energy from the gas.", "In 94 random steps of this kind, a second search with two to four times the tries found a path more than 0.1 eV lower, or one with no barrier, in 6, where barriers averaged 1.0 eV. Six slower ones hadn't ended, and neither search can find a mechanism that wasn't among its routes.", "On our structures, mostly of non-metals, VASP's single points repeated 133 of r²SCAN+rVV10's barriers to 0.008 eV on average (1% of their mean size), and 159 reaction energies to 0.012 eV (1%). A finer k-mesh moved such values by under 0.01 eV on average (under 1%), and by 0.17 eV at most.", "Energies are electronic ones, extrapolated to no smearing, with no zero-point, thermal or entropy terms and no spin–orbit coupling. They hold for this slab and coverage, and the slab's size wasn't varied for this case."], "reacting_bonds": {"site_and_mechanism": "SiH₂Cl goes to a surface Si atom and H to the other", "bonds_to_form": ["Si83–Si5", "H85–Si8"], "bonds_to_break": ["Si83–H85"]}, "outcome": "One saddle was found on the path.", "values": [{"quantity": "barrier", "definition": "The energy of the saddle less that of the path's start.", "eV": {"r²SCAN+rVV10": 0.16, "HSE06-D3(BJ)": 0.12, "rev-vdW-DF2": 0.07, "RPBE": 0.32}, "agreement": "The slab's 3 methods with dispersion span 0.09 eV, or 56% of r²SCAN+rVV10's value.", "zero_point_term_to_add_eV": {"r²SCAN+rVV10": -0.06}}, {"quantity": "saddle's energy from the gas", "definition": "The energy of the saddle less that of the reactants apart. It's negative where the saddle lies below the gas's level.", "eV": {"r²SCAN+rVV10": -0.08, "HSE06-D3(BJ)": -0.24, "rev-vdW-DF2": -0.18, "RPBE": 0.45}, "agreement": "The slab's 3 methods with dispersion agree on the sign, and span 0.16 eV. RPBE, without dispersion, has the opposite sign to r²SCAN+rVV10.", "zero_point_term_to_add_eV": {"r²SCAN+rVV10": -0.05}}, {"quantity": "reverse barrier", "definition": "The energy of the saddle less that of the path's end.", "eV": {"r²SCAN+rVV10": 2.34, "HSE06-D3(BJ)": 2.35, "rev-vdW-DF2": 2.23, "RPBE": 2.27}, "agreement": "The slab's 3 methods with dispersion span 0.12 eV, or 5% of r²SCAN+rVV10's value.", "zero_point_term_to_add_eV": {"r²SCAN+rVV10": -0.09}}, {"quantity": "largest rise", "definition": "Each method's own largest rise from one state to a later one, between the reactants and the products, among the states that it calculated. In r²SCAN+rVV10 it's from the path's start to the saddle.", "eV": {"r²SCAN+rVV10": 0.16, "HSE06-D3(BJ)": 0.12, "rev-vdW-DF2": 0.07, "RPBE": 0.45}, "agreement": "The slab's 3 methods with dispersion span 0.09 eV, or 56% of r²SCAN+rVV10's value.", "zero_point_term_to_add_eV": {"r²SCAN+rVV10": -0.06}}, {"quantity": "adsorption energy", "definition": "The energy of the path's start less that of the reactants apart. It's negative where the gas binds, before it reacts. Only places near the reacting sites were searched.", "eV": {"r²SCAN+rVV10": -0.24, "HSE06-D3(BJ)": -0.37, "rev-vdW-DF2": -0.25, "RPBE": 0.13}, "agreement": "The slab's 3 methods with dispersion agree on the sign, and span 0.13 eV, or 54% of r²SCAN+rVV10's value. RPBE, without dispersion, has the opposite sign to r²SCAN+rVV10.", "zero_point_term_to_add_eV": {"r²SCAN+rVV10": 0.01}}, {"quantity": "reaction energy", "definition": "The energy of the path's end less that of the reactants apart. It's negative where the step releases energy. The product is the minimum in which this path ends, and may not be the lowest.", "eV": {"r²SCAN+rVV10": -2.42, "HSE06-D3(BJ)": -2.6, "rev-vdW-DF2": -2.41, "RPBE": -1.82}, "agreement": "The slab's 3 methods with dispersion agree on the sign, and span 0.19 eV, or 8% of r²SCAN+rVV10's value. RPBE, without dispersion, has the same sign as r²SCAN+rVV10.", "zero_point_term_to_add_eV": {"r²SCAN+rVV10": 0.05}}], "rate_constants": {"about": "log₁₀ of rates in s⁻¹ over one saddle at one site, by harmonic transition-state theory. Each takes its method's energies, and r²SCAN+rVV10's quantum vibrations of the atoms that the zero-point terms cover, with those under 50 cm⁻¹ raised to that. The spread is that of the methods with dispersion. It isn't the whole error, since tunnelling, other paths, anharmonic motion and the other atoms' entropy are left out. None is given where a barrier is too low for the theory, or from a molecule that the method binds by under 3kT. They haven't been checked against measurements, and aren't rates of growth or etching.", "tables": [{"of": "From the gas over the saddle. It's for a free site and an ideal gas at 1 Torr, and holds while adsorbed molecules mostly desorb again. None is given where they would mostly fill the site.", "rates": [{"celsius": 400, "log10_per_second": {"r²SCAN+rVV10": 2.8, "HSE06-D3(BJ)": 4.0, "rev-vdW-DF2": 3.6, "RPBE": -1.1}, "spread_in_decades": 1.2}, {"celsius": 600, "log10_per_second": {"r²SCAN+rVV10": 2.8, "HSE06-D3(BJ)": 3.7, "rev-vdW-DF2": 3.4, "RPBE": -0.3}, "spread_in_decades": 0.9}, {"celsius": 800, "log10_per_second": {"r²SCAN+rVV10": 2.8, "HSE06-D3(BJ)": 3.6, "rev-vdW-DF2": 3.3, "RPBE": 0.4}, "spread_in_decades": 0.8}, {"celsius": 1000, "log10_per_second": {"r²SCAN+rVV10": 2.9, "HSE06-D3(BJ)": 3.5, "rev-vdW-DF2": 3.3, "RPBE": 0.8}, "spread_in_decades": 0.6}]}, {"of": "From the path's start over the saddle. The molecule can desorb instead, so this doesn't rank gases by how readily they react.", "rates": [{"celsius": 400, "log10_per_second": {"r²SCAN+rVV10": 10.9, "HSE06-D3(BJ)": 11.2, "rev-vdW-DF2": null, "RPBE": null}}, {"celsius": 600, "log10_per_second": {"r²SCAN+rVV10": 11.1, "HSE06-D3(BJ)": 11.4, "rev-vdW-DF2": null, "RPBE": null}}, {"celsius": 800, "log10_per_second": {"r²SCAN+rVV10": null, "HSE06-D3(BJ)": 11.4, "rev-vdW-DF2": null, "RPBE": null}}, {"celsius": 1000, "log10_per_second": {"r²SCAN+rVV10": null, "HSE06-D3(BJ)": 11.5, "rev-vdW-DF2": null, "RPBE": null}}]}, {"of": "Backwards from the path's end over the saddle.", "rates": [{"celsius": 400, "log10_per_second": {"r²SCAN+rVV10": -3.4, "HSE06-D3(BJ)": -3.5, "rev-vdW-DF2": -2.5, "RPBE": -2.8}, "spread_in_decades": 1.0}, {"celsius": 600, "log10_per_second": {"r²SCAN+rVV10": 0.6, "HSE06-D3(BJ)": 0.5, "rev-vdW-DF2": 1.2, "RPBE": 1.0}, "spread_in_decades": 0.7}, {"celsius": 800, "log10_per_second": {"r²SCAN+rVV10": 3.1, "HSE06-D3(BJ)": 3.0, "rev-vdW-DF2": 3.6, "RPBE": 3.4}, "spread_in_decades": 0.6}, {"celsius": 1000, "log10_per_second": {"r²SCAN+rVV10": 4.8, "HSE06-D3(BJ)": 4.7, "rev-vdW-DF2": 5.2, "RPBE": 5.0}, "spread_in_decades": 0.5}]}]}, "notes": ["In the potential, 8 of the 11 paths that were found reached the product with no saddle."], "states": {"about": "All of these are r²SCAN+rVV10's, unless a key names another method. An atom's number is its place in the cell, and a bonded neighbour is any atom within about 1.3 times the sum of the covalent radii, which at a saddle can be a mere contact. Energies count from the surface before the step, with any arriving gas far away. An imaginary wavenumber is from DFT's curvature along a direction that the optimiser's model gave, so its size is a lower limit. Stiff vibrations are the harmonic ones above 1300 cm⁻¹, of the atoms around the reacting bonds alone. Bader's charges are left out where their basins were doubtful, and on a slab with covalent bonds between like atoms, where their signs can mislead. Löwdin's are on another scale, and are too positive by the electrons that their orbitals miss, as their mean shows. Atoms' moments are Hirshfeld's. A slab's gap and edges are those of the whole thin slab at its k-points, surface states and underside included, so they aren't the material's own. Those points omit Γ, so they can overstate even the slab's gap, and serve only to compare states. Where a molecule has no bound empty level, its LUMO is a state of its box. The dipole is the whole cell's, and is positive where its positive end is on top.", "in_order": [{"state": "the surface before the step", "is": "a minimum", "stiff_vibrations_per_cm": [2148, 2149, 2152, 2157], "bonded_neighbours_Å": {"Si5": "Si2 2.33, Si17 2.33, Si3 2.33", "Si8": "Si11 2.33, Si20 2.33, Si10 2.33"}, "loewdin_charges_e": {"Si5": 0.02, "Si8": 0.02, "mean of all atoms": 0.04}, "moments_muB": {"cell": 0.0, "Si8": -0.57, "Si5": 0.57}, "gap_eV": {"r²SCAN+rVV10": 1.21, "HSE06-D3(BJ)": 1.55}, "band_edges_from_the_vacuum_eV": {"r²SCAN+rVV10": {"highest_filled": -5.09, "lowest_empty": -3.88}, "HSE06-D3(BJ)": {"highest_filled": -5.27, "lowest_empty": -3.73}}, "dipole_e_Å": -0.02}, {"state": "the arriving gas", "is": "a molecule of SiH₃Cl", "lengths_Å": {"Si83–H85": 1.48}, "stiff_vibrations_per_cm": [2246, 2255, 2256], "bonded_neighbours_Å": {"Si83": "H86 1.48, H85 1.48, H87 1.48, Cl84 2.05", "H85": "Si83 1.48"}, "loewdin_charges_e": {"Si83": 0.8, "H85": -0.08, "mean of all atoms": 0.06}, "homo_lumo_gap_eV": {"r²SCAN+rVV10": 7.31, "HSE06-D3(BJ)": 7.88}}, {"state": "the path's start", "is": "a minimum", "energy_eV": -0.24, "lengths_Å": {"Si83–Si5": 3.79, "H85–Si8": 3.58, "Si83–H85": 1.48}, "stiff_vibrations_per_cm": [2147, 2151, 2152, 2163, 2229, 2244, 2245], "bonded_neighbours_Å": {"Si5": "Si2 2.33, Si17 2.33, Si3 2.33", "Si8": "Si20 2.33, Si11 2.33, Si10 2.33", "Si83": "H85 1.48, H87 1.48, H86 1.48, Cl84 2.06", "H85": "Si83 1.48"}, "loewdin_charges_e": {"Si5": 0.01, "Si8": 0.01, "Si83": 0.77, "H85": -0.09, "mean of all atoms": 0.04}, "moments_muB": {"cell": 0.0, "Si8": -0.56, "Si5": 0.53}, "gap_eV": {"r²SCAN+rVV10": 1.18, "HSE06-D3(BJ)": 1.52}, "dipole_e_Å": -0.03}, {"state": "the saddle", "is": "a saddle", "energy_eV": -0.08, "lengths_Å": {"Si83–Si5": 3.0, "H85–Si8": 2.19, "Si83–H85": 1.56}, "angles_deg": {"H85–Si83–Si5": 67, "Si83–H85–Si8": 150}, "imaginary_wavenumber_per_cm": 412, "stiff_vibrations_per_cm": [1569, 2147, 2151, 2152, 2162, 2176, 2201], "bonded_neighbours_Å": {"Si5": "Si2 2.33, Si17 2.33, Si3 2.34", "Si8": "Si20 2.33, Si11 2.33, Si10 2.34", "Si83": "H87 1.48, H86 1.49, H85 1.56, Cl84 2.06", "H85": "Si83 1.56"}, "loewdin_charges_e": {"Si5": 0.02, "Si8": 0.04, "Si83": 0.7, "H85": -0.1, "mean of all atoms": 0.04}, "moments_muB": {"cell": 0.0, "Si8": -0.4, "Si5": 0.37}, "gap_eV": {"r²SCAN+rVV10": 0.97, "HSE06-D3(BJ)": 1.26}, "dipole_e_Å": -0.15}, {"state": "the path's end", "is": "a minimum", "energy_eV": -2.42, "lengths_Å": {"Si83–Si5": 2.36, "H85–Si8": 1.49, "Si83–H85": 3.31}, "stiff_vibrations_per_cm": [2144, 2151, 2152, 2168, 2171, 2212, 2244], "bonded_neighbours_Å": {"Si5": "Si3 2.35, Si2 2.35, Si83 2.36, Si17 2.36", "Si8": "H85 1.49, Si10 2.34, Si11 2.35, Si20 2.35", "Si83": "H86 1.48, H87 1.48, Cl84 2.07, Si5 2.36", "H85": "Si8 1.49"}, "loewdin_charges_e": {"Si5": -0.03, "Si8": 0.14, "Si83": 0.63, "H85": -0.05, "mean of all atoms": 0.04}, "gap_eV": {"r²SCAN+rVV10": 2.04, "HSE06-D3(BJ)": 2.48}, "dipole_e_Å": -0.17}]}, "structures": {"about": "Positions in Å of the reacting groups and the atoms that hold them, with the vacuum along +z. The slab is periodic in its plane, so two bonded atoms may be printed a cell apart. The minima and saddles are r²SCAN+rVV10's.", "the path's start": "Si2 3.84 1.37 14.89; Si3 7.68 1.38 14.90; Si5 5.76 2.69 14.82; Si8 3.85 6.83 14.82; Si10 1.92 8.14 14.89; Si11 5.77 8.14 14.89; Si17 5.77 4.08 12.96; Si20 3.84 5.43 12.96; Si83 6.15 4.09 18.31; Cl84 4.91 2.46 18.49; H85 5.44 5.14 17.54; H86 6.46 4.57 19.68; H87 7.39 3.67 17.62", "the saddle": "Si2 3.83 1.38 14.89; Si3 7.67 1.40 14.90; Si5 5.74 2.71 14.85; Si8 3.88 6.78 14.85; Si10 1.94 8.10 14.91; Si11 5.77 8.15 14.88; Si17 5.77 4.07 12.96; Si20 3.84 5.43 12.95; Si83 5.50 4.55 17.20; Cl84 4.26 3.21 18.16; H85 4.81 5.12 15.92; H86 5.47 5.79 18.04; H87 6.90 4.07 17.25", "the path's end": "Si2 3.85 1.36 14.88; Si3 7.69 1.35 14.86; Si5 5.78 2.70 14.91; Si8 3.81 6.82 14.87; Si10 1.90 8.17 14.86; Si11 5.75 8.14 14.89; Si17 5.77 4.09 13.00; Si20 3.84 5.44 12.97; Si83 5.97 3.69 17.04; Cl84 4.90 2.50 18.35; H85 3.74 5.95 16.08; H86 5.45 5.07 17.19; H87 7.38 3.66 17.48"}, "run_times": ["relaxations with the learned potential PET-MAD and D3(BJ) (82 atoms): 25 s on 8 vCPUs (AMD EPYC).", "r²SCAN+rVV10 relaxation in our DFT code, with the learned potential PET-MAD choosing the steps, 7 runs (82 to 87 atoms): 34 to 283 s each on 16 vCPUs (AMD EPYC).", "r²SCAN+rVV10 single point in our DFT code, with a search for lower electronic states, 10 runs (82 to 87 atoms): 96 to 293 s each on 16 vCPUs (AMD EPYC, Intel Xeon).", "search for the step's paths with the learned potential PET-MAD and D3(BJ) (87 atoms): 796 s on 16 vCPUs (Intel Xeon).", "r²SCAN+rVV10 relaxation of a molecule in our DFT code, with the learned potential PET-MAD choosing the steps (5 atoms): 15 s on 8 vCPUs (AMD EPYC).", "r²SCAN+rVV10 single point of a molecule in our DFT code, with a search for lower electronic states (5 atoms): 17 s on 8 vCPUs (AMD EPYC).", "r²SCAN+rVV10 search for saddles and their ends in our DFT code, with the learned potential PET-MAD choosing the steps (87 atoms): 3,752 s on 16 vCPUs (AMD EPYC).", "rev-vdW-DF2 single point of a molecule in our DFT code, with a search for lower electronic states (5 atoms): 19 s on 8 vCPUs (AMD EPYC).", "RPBE single point of a molecule in our DFT code, with a search for lower electronic states (5 atoms): 10 s on 8 vCPUs (AMD EPYC).", "HSE06-D3(BJ) single point of a molecule in our DFT code, with a search for lower electronic states (5 atoms): 18 s on 8 vCPUs (AMD EPYC).", "rev-vdW-DF2 single point in our DFT code, with a search for lower electronic states (82 atoms): 79 s on 16 vCPUs (AMD EPYC).", "RPBE single point in our DFT code, with a search for lower electronic states (82 atoms): 82 s on 16 vCPUs (AMD EPYC).", "HSE06-D3(BJ) single point in our DFT code, with a search for lower electronic states (82 atoms): 15 s on one H200.", "rev-vdW-DF2 single points on 3 structures in our DFT code, with a search for lower electronic states (87 atoms): 530 s on 16 vCPUs (AMD EPYC).", "RPBE single points on 3 structures in our DFT code, with a search for lower electronic states (87 atoms): 231 s on 16 vCPUs (AMD EPYC).", "HSE06-D3(BJ) single points on 3 structures in our DFT code, with a search for lower electronic states (87 atoms): 41 s on one H200.", "r²SCAN+rVV10 force constants by finite differences in our DFT code, 4 runs (82 to 87 atoms): 818 to 3,353 s each on 16 vCPUs (AMD EPYC).", "r²SCAN+rVV10 force constants by finite differences in our DFT code (5 atoms): 81 s on 8 vCPUs (AMD EPYC)."]}